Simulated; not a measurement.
{"formula": "Fe2NiSi", "space_group": "P4/mmm", "property": "magnetic ground state among collinear orders", "method": {"name": "r²SCAN", "program": "dft", "known_error": "On metals of V to Ni other than oxides and halides in our tests, it told rightly whether a magnet has a net moment or is an antiferromagnet in 82 of 96, made strong magnets' net moments 14% too large on average, and gave moments to 13 of 22 that have no magnetic order. Its competing phases and elements may have used any of our builds. Put on one zero, their energies agreed within 0.13 meV per atom in nine of ten, but about one magnetic run in fifty ended in another state."}, "notes": ["The moments are spins alone, and a site's is that within a sphere whose radius is about 0.4 of its atom's shortest bond.", "Moments that are too large can reverse the polarisation's sign, as they do in iron.", "r²SCAN puts the magnetic metals Cr, Fe and Co too low in energy beside many of their compounds, so one that has been made can seem unstable, most of all where that element is among its competing phases.", "In our tests r²SCAN made most magnetic metals' net moments too large, a few by over half. A weak moment can be several times too large, and even a large one may not be real."], "caution": "Some of these results are doubtful; see the notes after them.", "structure": {"cell": {"a": 3.443, "c": 3.781}, "sites": [["Fe", "2e", 0, 0.5, 0.5], ["Ni", "1a", 0, 0, 0], ["Si", "1c", 0.5, 0.5, 0]], "relaxed_in": "r²SCAN", "starting_structure": "a calculated one from the Alexandria database"}, "values": {"magnetic_order": "ferromagnetic", "kind_of_order_is_decided_in_this_method": true, "net_moment_μB_per_formula_unit": 5.14, "magnetisation_T": 1.34, "site_moments_μB": {"Fe": 2.59, "Ni": 0.28, "Si": -0.12}, "spin_polarisation_at_fermi_level_percent": -6, "list_of_orders": [{"order": "parallel spins", "energy_meV_per_magnetic_atom": 0}, {"order": "spins opposed in none of the Fe–Fe pairs at 2.44 Å, none at 3.44 Å and half at 3.78 Å", "energy_meV_per_magnetic_atom": 24}, {"order": "spins opposed in none of the Fe–Fe pairs at 2.44 Å, none at 3.44 Å and all at 3.78 Å", "energy_meV_per_magnetic_atom": 42}, {"order": "spins opposed in half of the Fe–Fe pairs at 2.44 Å, half at 3.44 Å and none at 3.78 Å", "energy_meV_per_magnetic_atom": 196}, {"order": "spins opposed in all of the Fe–Fe pairs at 2.44 Å, none at 3.44 Å and none at 3.78 Å", "energy_meV_per_magnetic_atom": 468}]}, "measured": ["Measured on Fe2NiSi (inverse Heusler, Hg2CuTi type, F-43m): saturation moment per atom 1.025 μB (SQUID magnetometry)."], "ground_state": {"method": "r²SCAN", "program": "dft", "energy_above_hull_meV_per_atom": 51}, "notes_on_the_results": {"notes": ["By their coarse meshes of k-points, the list's energies can be several meV off.", "The polarisation is averaged over about 0.1 eV, and is negative since it favours the minority spin.", "Another structure of this formula, one from the Materials Project in space group F-43m, lies 37 meV per atom below the crystal.", "This is the lowest state found from 11 collinear starts. The list's distances and energies, per Fe, are from rougher runs with fewer k-points, on the structure relaxed from parallel spins. With the two compared states relaxed and with the full k-points, the best other state of short period (spins opposed in none of the pairs at 2.44 Å, none at 3.44 Å and all at 3.78 Å) lies 41 meV per Fe higher. An order that turns over less often, as with two layers up and two down, or unevenly, as with one spin in four, lies closer to parallel spins, at +25 meV per Fe with the full k-points, but isn't counted as the best other state. The list leaves out further states, from +222 up."]}}